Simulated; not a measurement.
{"formula": "Ba3Au3Zn8", "space_group": "C2/m", "property": "Mössbauer parameters", "of": {"nucleus": "197Au"}, "method": {"name": "r²SCAN", "program": "dft", "known_error": "Those of linear gold(I) were 11 to 38% too small, and those of square-planar gold(III) up to 1.9 mm/s off, most of all where the measured one is near zero."}, "notes": ["Spin–orbit coupling is left out, which can move the gradients at and beside Au. In our tests it moved some heavy elements' by next to nothing, and Bi's in Bi₂Se₃ by over half.", "Where the asymmetry is near 1, the signs and Vzz's axis say little.", "The line was fitted to shifts from −1.47 to +2.45 mm/s, so one outside that range may be further off."], "values": {"sites": {"Au1": {"isomer_shift_mm_per_s": null, "quadrupole_splitting_mm_per_s": -0.59, "Vzz_1e21_V_per_m2": -5.35, "asymmetry": 0.47, "Vzz_axis": "at 66° to its shortest bond (to Zn)"}, "Au2": {"isomer_shift_mm_per_s": null, "quadrupole_splitting_mm_per_s": 3.41, "Vzz_1e21_V_per_m2": 28.7, "asymmetry": 0.87, "Vzz_axis": "at 87° to its shortest bond (to Zn)"}}}, "structure": {"cell": {"a": 17.855, "b": 4.476, "c": 9.363, "beta": 121.14}, "sites": [["Ba", "2a", 0, 0, 0], ["Ba", "4i", 0.2814, 0, 0.291], ["Au", "2c", 0, 0, 0.5], ["Au", "4i", 0.3665, 0, 0.7262], ["Zn", "4i", 0.1109, 0, 0.4011], ["Zn", "4i", 0.1147, 0, 0.8206], ["Zn", "4i", 0.3579, 0, 0.0133], ["Zn", "4i", 0.4953, 0, 0.3287]], "relaxed_in": "r²SCAN", "starting_structure": "a calculated one from the Alexandria database"}, "ground_state": {"method": "r²SCAN", "program": "dft", "energy_above_hull_meV_per_atom": 83, "magnetic_order": "none"}, "notes_on_the_results": {"notes": ["The parameters are for atoms at rest. Velocities are for the γ ray of 77.3 keV. The splitting has the sign of eQVzz, for the ground level's tabulated quadrupole moment Q of +547 mb (Stone, IAEA, INDC(NDS)-0833, 2021). A site's number counts its element's sites in the structure's order.", "At Au1 the isomer shift comes out as +3.76 mm/s.", "At Au2 the isomer shift comes out as +5.56 mm/s.", "By Löwdin's projections in the DFT code, Au1's d orbitals hold 9.75 electrons, and dxy + dx²−y² − (dxz + dyz)/2 − dz² is +0.01, with z along the axis of Vzz; Au2's d orbitals hold 9.73 electrons, and dxy + dx²−y² − (dxz + dyz)/2 − dz² is −0.01, with z along the axis of Vzz. These counts move charge from anions to cations, so they compare only between sites with like neighbours, and to about 0.03 electron. A positive imbalance makes Vzz more positive, but uneven p orbitals, which aren't counted, often outweigh it.", "The isomer shift is against a source in Pt, from the density at the nucleus by a straight line that is fitted to the measured shifts of 12 sites. It misses those by nearly a fifth of their range, so the shift isn't given as a value."]}, "run_times": {"this_property": ["r²SCAN single point with electric field gradients (14 atoms, 675 k-points): 34 s on 16 vCPUs (Intel Xeon).", "r²SCAN single point with electric field gradients on a coarser k-mesh as a check (14 atoms, 288 k-points): 64 s on 4 vCPUs (Intel Xeon).", "r²SCAN single point (14 atoms, 288 k-points): 46 s on 16 vCPUs (Intel Xeon).", "Together these used 26 vCPU-minutes."]}}